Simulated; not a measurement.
{"fragment": "CH2CHCHC", "formula": "C4H4", "face": "tetragonal WSi₂(112)", "about": "Part of a network of reactions for the thermal atomic layer deposition of WSi2 on itself. The slab was cut from the crystal at rev-vdW-DF2's lattice (a = 3.226, c = 7.858 Å), and is 8.4 Å thick, with its lowest 57% of atoms held and Si outermost. In rev-vdW-DF2 it had the lowest surface energy of 19 endings of 9 low-index faces that aren't polar, each in its smallest cell, at chemical potentials midway between those of the film's equilibria with its two neighbouring solids. In rev-vdW-DF2's tests of this slab with Cl, CO and an adatom, a finer k-mesh than the energies' moved an energy of adsorption by up to 0.005 eV (0.3%), a wider cell (where the site was the same) by 0.04 eV (2.4%), and more held layers by 0.09 eV (5.5%), where the percentages are of those energies' mean size. Its outer atoms shift off their symmetric places, in patterns that lie within 0.02 eV a cell of one another. The film is taken to be this form of the crystal, though it may grow in another, or be amorphous.", "method": "Plane-wave PAW DFT. rev-vdW-DF2 made the structures and vibrations, from starts that learned potentials proposed, and r²SCAN+rVV10, optB88-vdW and RPBE are single points on those structures. optB88-vdW is close kin to rev-vdW-DF2, so their agreement shows little, and RPBE has no dispersion, so it binds large fragments too weakly. A star marks what is adsorbed. Each fragment is alone in its cell on a clean face, where a film that grows is crowded and rough. Energies are electronic, with no zero-point energy unless they say so. The slab is W24Si60, with its lowest 48 atoms held, in a cell of 1.24 nm² by 25 Å, with a dipole correction. Its k-mesh is 2×2 shifted for structures and 3×3 for energies, which are extrapolated from a Gaussian smearing of 0.2 eV. Each energy had a search for lower electronic states. rev-vdW-DF2's also tested for a magnet, and the other methods have spin only where it found one. Free molecules and solids were relaxed in rev-vdW-DF2 too, in cells and meshes of their own, and each method has one cutoff for them and the slab. Atoms count as bonded within 1.22 times the sum of their covalent radii plus 0.1 Å, and hollows of different stacking aren't told apart. Wavenumbers are with the slab held still, so by the reduced mass the stretch of a bond to one of its atoms is too low, by up to about half where that atom is much the lighter.", "search": "The learned potential PET-MAD relaxed 112 starts, which were made by docking it at random sites. It then tried 64 changes to the lowest. Another learned potential relaxed 144 more starts. DFT relaxed 2 of the proposed structures.", "known_errors": ["Against 9 binding energies of H, O and small molecules on Ru, Rh and Ir, derived from measurements, the mean absolute error was 0.33 eV (29% of the mean size) in rev-vdW-DF2, 0.49 (43%) in r²SCAN+rVV10, 0.33 (29%) in optB88-vdW and 0.29 (25%) in RPBE. In rev-vdW-DF2, all of them were too strong. RPBE's error is mostly that of NH₃ and two alkanes, which it binds too weakly or not at all. In rev-vdW-DF2, 7 differences between them of over 0.2 eV (0.61 on average) were 25% off, and 100% had the right sign. So rev-vdW-DF2 missed our pass mark (0.2 eV and 25%, with differences under 50% off and 85% right in sign). Trends between faces are barely tested. No measured case had a halogen, a precursor or a large ligand, or was on Mo or a compound.", "A random 75 early fragments were searched again, about three times as hard and from another seed. In rev-vdW-DF2 that found a state over 0.1 eV lower (3% of a mean formation energy) in 6 of them, by at most 0.8 eV. The larger ones among them had had about 50 to 65 starts on PET-MAD, where later ones have 112."], "first_starts_that_became_something_else_on_PET-MAD": {"cyclo[CCH(CH2)CH]*": 2, "cyclo[CH(C)CH2CH]*": 1, "CH2CHCCH*": 1}, "formation_energy_eV": {"reaction": "4 CH4(g) → CH2CHCHC* + 6 H2(g)", "rev-vdW-DF2": 3.45, "r²SCAN+rVV10": 3.89, "optB88-vdW": 3.4, "RPBE": 4.58, "range": "1.18 eV, 31% of their mean size (0.49 eV without RPBE)", "signs": "agree"}, "in_rev-vdW-DF2": {"bonded": "C to 2 Si and 1 W; C to 1 Si", "bonds_to_the_slab_Å": {"C1–Si(s)": [1.88, 1.9], "C1–W(s)": [2.24], "C6–Si(s)": [1.9]}, "own_bonds_Å": {"C1–C2": 1.47, "C2–H3": 1.1, "C2–C4": 1.35, "C4–H5": 1.1, "C4–C6": 1.51, "C6–H7": 1.1, "C6–H8": 1.11}, "bader_charge_e": -2.2, "bader_charges_e": {"C1": -1.58, "C2": -0.01, "H3": 0.01, "C4": -0.03, "H5": 0.01, "C6": -0.65, "H7": 0.02, "H8": 0.03}, "work_function_eV": {"clean": 4.63, "with_it": 4.38}, "d_band_centre_of_the_bonded_atoms_when_clean_eV": -0.31, "largest_move_of_a_slab_atom_Å": 0.49, "poses_and_their_eV_above_it_on_the_structures_mesh": [["C to 2 Si and 1 W; C to 1 Si", 0.0], ["C to 2 Si and 1 W; C to 1 Si", 0.32]], "structure_Å": "C1 0.00 0.00 0.59; C2 -0.50 -0.17 1.97; H3 -0.34 0.70 2.62; C4 -1.12 -1.22 2.55; H5 -1.39 -1.08 3.60; C6 -1.47 -2.57 1.99; H7 -2.38 -2.96 2.49; H8 -0.67 -3.30 2.22; W(s) 0.00 -1.30 -1.23; Si(s) -0.94 1.21 -0.49; Si(s) 1.82 0.21 0.09; Si(s) -1.70 -2.65 0.10"}, "doubts": ["Some of these results are doubtful; see the notes after them."], "notes_on_the_results": {"doubts": ["It moves distant atoms of the slab by up to 0.41 Å, so its energy may include a change of the face itself."]}, "run_times": ["a search for a fragment's poses with the learned potential PET-MAD (92 atoms): 550 s on 16 vCPUs (Intel Xeon).", "relaxations with a learned potential, and not DFT (92 atoms): 25 s on one shared H100.", "rev-vdW-DF2 relaxation of a slab, 3 runs (84 to 92 atoms): 26 to 128 s each on 16 vCPUs (AMD EPYC, Intel Xeon).", "rev-vdW-DF2 single point on a slab, with a search for lower electronic states, 3 runs (84 to 92 atoms): 16 to 245 s each on 16 vCPUs (AMD EPYC, Intel Xeon).", "r²SCAN+rVV10 single point on a slab, with a search for lower electronic states, 2 runs (84 to 92 atoms): 82 to 154 s each on 16 vCPUs (AMD EPYC, Intel Xeon).", "optB88-vdW single point on a slab, with a search for lower electronic states, 2 runs (84 to 92 atoms): 29 to 62 s each on 16 vCPUs (AMD EPYC, Intel Xeon).", "RPBE single point on a slab, with a search for lower electronic states, 2 runs (84 to 92 atoms): 19 to 39 s each on 16 vCPUs (AMD EPYC).", "rev-vdW-DF2 force constants of an adsorbate by finite differences in the DFT code, 2 runs (92 atoms): 399 to 616 s each on 16 vCPUs (Intel Xeon)."]}